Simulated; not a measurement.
{"formula": "Pd6Zn5Sb", "space_group": "Cmmm", "property": "orbital make-up of the electronic states", "method": {"name": "r²SCAN, with Löwdin's projections of the states", "program": "our DFT code", "known_error": "In our tests on 61 crystals, our DFT code and VASP agreed within 0.05 eV on a centre and 1 point on a share nine times in ten, but another choice of orbitals often changes a share by 10 to 60% of itself, and typically moves a centre by 0.1 eV, or by 0.3 for an early metal's d and 0.7 for a metal's p."}, "notes": ["Our DFT code projects the states on free atoms' orbitals, made orthogonal by Löwdin's method, and our own script averages over energy, so counts and shares are approximate.", "A shell's centre is the mean energy of the middle 80% of its filled states, over all its element's atoms, and its marks are the means around their 10% and 90% points. Its count includes its share of the bonds, so a formally empty shell has one too.", "In our tests against measurement (in arXiv:1505.05245 and arXiv:2007.11150), r²SCAN put the d states of Zn and Cd 1.6 to 3.2 eV too high.", "Energies are from the Fermi level, and states are counted down to −12 eV, or −17 for Zn 3d, Sb 5s and Sb 5p. A shell may have gaps between its marks, so its centre is a mean and needn't be a level. Weight in a distant band can pull a mark far out, and the centre too.", "Densities of states are of both spins, and are converged to about 5%, except beside narrow peaks and in dips. Those at the Fermi level are averaged over about 0.1 eV, so beside a steep edge they take in its tail.", "These states are calculated without spin–orbit coupling, which would split Sb 5p."], "caution": "Some of these results are doubtful; see the notes after them.", "structure": {"cell": {"a": 4.125, "b": 12.45, "c": 6.886}, "sites": [["Pd", "4k", 0, 0, 0.228], ["Pd", "8n", 0, 0.332, 0.2432], ["Zn", "2b", 0.5, 0, 0], ["Zn", "4i", 0, 0.1695, 0], ["Zn", "4j", 0, 0.1743, 0.5], ["Sb", "2c", 0.5, 0, 0.5]], "relaxed_in": "r²SCAN", "starting_structure": "a calculated one from the Alexandria database"}, "values": {"filled_shells": {"Pd 4d": {"electrons_per_atom": 9.5, "centre_eV": -3.41, "lower_mark_eV": -5.6, "upper_mark_eV": -2.0}, "Zn 3d": {"electrons_per_atom": 10.0, "centre_eV": -7.62, "lower_mark_eV": -8.0, "upper_mark_eV": -6.9}, "Sb 5s": {"electrons_per_atom": 1.6, "centre_eV": -10.29, "lower_mark_eV": -11.8, "upper_mark_eV": -2.6}, "Sb 5p": {"electrons_per_atom": 3.7, "centre_eV": -4.41, "lower_mark_eV": -7.5, "upper_mark_eV": -0.6}}, "states_at_the_fermi_level_per_eV_per_atom": 0.36, "mean_states_per_eV_per_atom_in_ranges_from_the_fermi_level": {"−1.5 to 0 eV": 0.3, "−0.3 to 0 eV": 0.33, "0 to 0.3 eV": 0.39, "0 to 1.5 eV": 0.29}, "shares_at_the_fermi_level_percent": {"Pd 4d": 37, "Sb 5p": 16, "Sb 5s": 2, "Zn 3d": 1, "the rest": 45}, "states_at_the_fermi_level_per_eV_per_atom_of_its_element": {"Pd 4d": 0.27, "Zn 3d": 0.007, "Sb 5s": 0.081, "Sb 5p": 0.67}}, "ground_state": {"method": "r²SCAN", "program": "our DFT code", "energy_above_hull_meV_per_atom": 64, "magnetic_order": "none"}, "notes_on_the_results": {"notes": ["Within 1.5 eV of the Fermi level the density of states, per eV and atom and averaged over about 0.1 eV, is highest (0.40) at +0.15 eV. Within 1.5 eV of the Fermi level it is lowest (0.18) at +1.40 eV.", "The rest of the states lies in shells that aren't named, such as most elements' outer s, or in no orbital, as between the atoms. At the Fermi level it is so large that the named shells are a poor description. Most metals' empty p shells aren't projected on, so their neighbours' counts and shares take in part of that weight.", "The remaining notes are on the crystal's structure and ground state.", "The crystal's relaxation began in space group P2/m with 12 atoms in the primitive cell, and ended within 0.03 Å of the higher symmetry of space group Cmmm."]}, "run_times": {"this_property": ["Our DFT code, r²SCAN single point with density of states (12 atoms, 405 k-points, 2,890-point k-mesh for the density of states): 45 s on 16 vCPUs (AMD EPYC)."]}}